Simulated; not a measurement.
{"formula": "MoRhIr4", "space_group": "Cmmm", "property": "Mössbauer parameters", "of": {"nucleus": "193Ir"}, "method": {"name": "r²SCAN", "program": "dft", "known_error": "These runs use's own PAW data, which differ from the ground state's."}, "notes": ["Spin–orbit coupling is left out, which can move the gradients at and beside Ir. In our tests it moved some heavy elements' by next to nothing, and Bi's in Bi₂Se₃ by over half."], "caution": "Some of these results are doubtful; see the notes after them.", "structure": {"cell": {"a": 3.849, "b": 11.508, "c": 3.869}, "sites": [["Mo", "2a", 0, 0, 0], ["Rh", "2c", 0.5, 0, 0.5], ["Ir", "4i", 0, 0.3398, 0], ["Ir", "4j", 0, 0.1671, 0.5]], "relaxed_in": "r²SCAN", "starting_structure": "a calculated one from the Alexandria database"}, "values": {"sites": {"Ir1": {"isomer_shift_mm_per_s": 0.47, "quadrupole_splitting_mm_per_s": 0.58, "Vzz_1e21_V_per_m2": 3.6, "asymmetry": 0.55, "Vzz_axis": "along b"}, "Ir2": {"isomer_shift_mm_per_s": 0.36, "quadrupole_splitting_mm_per_s": 0.19, "Vzz_1e21_V_per_m2": 1.17, "asymmetry": 0.58, "Vzz_axis": "along b"}}, "mean_isomer_shift_mm_per_s": 0.42}, "ground_state": {"method": "r²SCAN", "program": "dft", "energy_above_hull_meV_per_atom": 41, "magnetic_order": "none"}, "notes_on_the_results": {"notes": ["The parameters are for atoms at rest. Velocities are for the γ ray of 73 keV. The splitting has the sign of eQVzz, for the ground level's tabulated quadrupole moment Q of +751 mb (Stone, IAEA, INDC(NDS)-0833, 2021). A site's number counts its element's sites in the structure's order.", "At Ir1, a coarser mesh of k-points changes the quadrupole splitting by 0.05 mm/s.", "At Ir2, a coarser mesh of k-points changes the quadrupole splitting by 0.04 mm/s.", "By Löwdin's projections in the DFT code, Ir1's d orbitals hold 7.87 electrons, and dxy + dx²−y² − (dxz + dyz)/2 − dz² is −0.02, with z along the axis of Vzz; Ir2's d orbitals hold 7.87 electrons, and dxy + dx²−y² − (dxz + dyz)/2 − dz² is −0.01, with z along the axis of Vzz. These counts move charge from anions to cations, so they compare only between sites with like neighbours, and to about 0.03 electron. A positive imbalance makes Vzz more positive, but uneven p orbitals, which aren't counted, often outweigh it.", "The isomer shift is against Ir metal, from the density at the nucleus by a straight line that is fitted to the measured shifts of 7 sites. So few sites make the known error itself unsure, and five of them are complex ions, which we calculated in salts of our own choice."]}, "run_times": {"this_property": ["r²SCAN single point with electric field gradients (6 atoms, 4,500 k-points): 46 s on 4 vCPUs (Intel Xeon).", "r²SCAN single point with electric field gradients on a coarser k-mesh as a check (6 atoms, 2,112 k-points): 44 s on 4 vCPUs (Intel Xeon).", "r²SCAN single point (6 atoms, 972 k-points): 13 s on 4 vCPUs (AMD EPYC).", "Together these used 6.9 vCPU-minutes."]}}